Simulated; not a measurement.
{"formula": "Nb2RuB2", "space_group": "P4/mbm", "property": "plasma frequency and Fermi velocity", "method": {"name": "r²SCAN", "program": "The DFT code and BoltzTraP2 26.3.1", "known_error": "In our tests on 28 metals, its plasma frequencies missed the measured ones by 13% in the median and were mostly too high, most of all in the magnets Fe and FeSn, at 1.7 and 2.6 times the measured."}, "notes": ["BoltzTraP2 interpolated the bands from 420 irreducible k-points. The sums over the Fermi surface are at 300 K, without spin–orbit coupling. The plasma frequency is Drude's, unscreened. All electrons are taken to have one mean free path λ, which isn't calculated. Correlations that make electrons heavier are left out."], "values": {"plasma_frequency_eV": 4.3, "rms_fermi_velocity_1e5_m_per_s": 4.16, "resistivity_times_mean_free_path_1e-16_ohm_m2": 12.0, "lowest_plasma_frequency_eV": 3.94, "highest_plasma_frequency_eV": 4.95, "resistivity_times_mean_free_path_along_best_axis_1e-16_ohm_m2": 8.61, "resistivity_times_mean_free_path_along_worst_axis_1e-16_ohm_m2": 14.9}, "structure": {"cell": {"a": 5.859, "c": 3.454}, "sites": [["Nb", "4g", 0.1765, 0.6765, 0], ["Ru", "2b", 0, 0, 0.5], ["B", "4h", 0.3865, 0.8865, 0.5]], "relaxed_in": "r²SCAN", "starting_structure": "a calculated one from the Alexandria database"}, "ground_state": {"method": "r²SCAN", "program": "dft", "energy_above_hull_meV_per_atom": 44, "magnetic_order": "none"}, "notes_on_the_results": {"notes": ["The plasma frequency is 3.94 eV in the ab plane and 4.95 along c, with a root mean square of 4.30. On their own k-mesh, these sums have 0.48 states per eV and atom at the Fermi level.", "The resistivity times λ is 14.9 × 10⁻¹⁶ Ω m² in the ab plane and 8.61 along c, with a harmonic mean of 12.0."]}, "run_times": {"this_property": ["r²SCAN single point with band energies (10 atoms, 384 k-points, bands at 75 k-points): 18 s on 4 vCPUs (Intel Xeon).", "r²SCAN single point with band energies, 4 runs (10 atoms, 384 k-points): from 6 s (bands at 420 k-points) to 18 s (bands at 320 k-points) on 16 vCPUs, summing to 42 s.", "BoltzTraP2, band interpolation and Boltzmann transport, 3 runs (10 atoms, 6 bands): from 4 s (75 irreducible k-points) to 6 s (420 irreducible k-points) on 4 vCPUs (AMD EPYC), summing to 14 s.", "Together these used 13 vCPU-minutes."]}}